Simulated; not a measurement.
{"formula": "Sr3Fe2IrO9", "space_group": "P-3m1", "property": "orbital make-up of the electronic states", "method": {"name": "r²SCAN+U (U = 2.5 eV on Fe), with Löwdin's projections of the states", "program": "our DFT code", "known_error": "In our tests on eleven compounds of Cr to Ni, VASP's U, which acts on other orbitals than our DFT code's, gave the d states 1 to 9 points more of the valence edge, in one made the lowest empty state another band's, and moved the d states' centre up by up to 0.4 eV and the anion's p down by up to 0.6 in the five where those were compared, while another choice of orbitals often changes a share by 10 to 60% of itself."}, "notes": ["Our DFT code projects the states on free atoms' orbitals, made orthogonal by Löwdin's method, and our own script averages over energy, so counts and shares are approximate.", "A shell's centre is the mean energy of the middle 80% of its filled states, over all its element's atoms, and its marks are the means around their 10% and 90% points. Its count includes its share of the bonds, so a formally empty shell has one too.", "What a shell has below the lowest energy that is counted, as in the 2s bands of N, O and F, is left out, so its count can be short.", "Energies are from the valence-band top, and states are counted down to −12 eV. A shell may have gaps between its marks, so its centre is a mean and needn't be a level. Weight in a distant band can pull a mark far out, and the centre too.", "The U lowers the filled states of the shell that it acts on and raises the empty ones, so these figures depend on its size.", "The shares of the highest filled and the lowest empty state are means over any states that are degenerate with them. Those within 0.3 eV can differ, since a flatter band nearby can outweigh that state.", "The rest of the states lies in shells that aren't named, such as most elements' outer s, or in no orbital, as between the atoms. Most metals' empty p shells aren't projected on, so their neighbours' counts and shares take in part of that weight.", "The empty d shell of Sr is projected on for the shares, and not for the counts.", "The d shell of Sr is wide enough to take in part of the neighbours' states, so its weight in the filled states can be too high.", "These states are calculated without spin–orbit coupling, which would split Ir 5d.", "The remaining notes are on the crystal's structure and ground state.", "The magnetic orders were compared without spin–orbit coupling, which is strong on Ir, and can change which is lowest.", "r²SCAN+U can choose the wrong magnetic order, or give one to a crystal that really has none."], "caution": "The crystal's structure or ground state is in some doubt; see the notes after the results.", "structure": {"cell": {"a": 5.574, "c": 6.841}, "sites": [["Sr", "1a", 0, 0, 0], ["Sr", "2d", "1/3", "2/3", 0.3279], ["Fe", "2d", "1/3", "2/3", 0.8506], ["Ir", "1b", 0, 0, 0.5], ["O", "3e", 0.5, 0, 0], ["O", "6i", 0.1634, 0.8366, 0.6612]], "relaxed_in": "r²SCAN+U (U = 2.5 eV on Fe)", "starting_structure": "a calculated one from the Alexandria database"}, "values": {"filled_shells": {"Fe 3d": {"electrons_per_atom": 5.7, "centre_eV": -5.26, "lower_mark_eV": -6.8, "upper_mark_eV": -1.3}, "Ir 5d": {"electrons_per_atom": 6.0, "centre_eV": -5.08, "lower_mark_eV": -7.0, "upper_mark_eV": -0.3}, "O 2p": {"electrons_per_atom": 5.1, "centre_eV": -2.63, "lower_mark_eV": -6.0, "upper_mark_eV": -0.6}}, "shares_within_0.3_eV_of_the_valence_band_top_percent": {"O 2p": 61, "Ir 5d": 32, "Sr 4d": 3, "Fe 3d": 2, "the rest": 2}, "shares_within_0.3_eV_of_the_conduction_band_bottom_percent": {"Ir 5d": 47, "O 2p": 41, "Fe 3d": 4, "Sr 4d": 4, "the rest": 3}, "shares_of_the_highest_filled_state_percent": {"O 2p": 61, "Ir 5d": 33, "Sr 4d": 3, "Fe 3d": 1, "the rest": 1}, "shares_of_the_lowest_empty_state_percent": {"Ir 5d": 48, "O 2p": 37, "Fe 3d": 7, "Sr 4d": 2, "the rest": 6}}, "ground_state": {"method": "r²SCAN+U", "program": "our DFT code", "energy_above_hull_meV_per_atom": 0, "magnetic_order": "antiferromagnetic"}, "notes_on_the_results": {"notes": ["The remaining notes are on the crystal's structure and ground state.", "The crystal has moments on Ir, which has no U, and in our tests on such compounds the gap in r²SCAN+U was typically a third of HSE06's."]}, "run_times": {"this_property": ["Our DFT code, r²SCAN+U single point with density of states, 2 runs (30 atoms, 108 k-points, 576-point k-mesh for the density of states, spin-polarised): 46 to 50 s each on 16 vCPUs (AMD EPYC).", "Of these, the runs added for the analysis of the shells (methods run: r²SCAN+U) used 12 vCPU-minutes.", "Of these, the runs added for the analysis of the band edges (methods run: r²SCAN+U) used 13 vCPU-minutes.", "A calculation may also rest on runs that weren't added for it."]}}